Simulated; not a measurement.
{"formula": "NbRuGe", "space_group": "Ima2", "property": "orbital make-up of the electronic states", "method": {"name": "r²SCAN, with Löwdin's projections of the states", "program": "our DFT code", "known_error": "In our tests on 61 crystals, our DFT code and VASP agreed within 0.05 eV on a centre and 1 point on a share nine times in ten, but another choice of orbitals often changes a share by 10 to 60% of itself, and typically moves a centre by 0.1 eV, or by 0.3 for an early metal's d and 0.7 for a metal's p."}, "notes": ["Our DFT code projects the states on free atoms' orbitals, made orthogonal by Löwdin's method, and our own script averages over energy, so counts and shares are approximate.", "A shell's centre is the mean energy of the middle 80% of its filled states, over all its element's atoms, and its marks are the means around their 10% and 90% points. Its count includes its share of the bonds, so a formally empty shell has one too.", "Energies are from the Fermi level, and states are counted down to −12 eV, or −17 for Nb 4d, Ge 4s and Ge 4p. A shell may have gaps between its marks, so its centre is a mean and needn't be a level. Weight in a distant band can pull a mark far out, and the centre too.", "Densities of states are of both spins, and are converged to about 5%, except beside narrow peaks and in dips. Those at the Fermi level are averaged over about 0.1 eV, so beside a steep edge they take in its tail.", "The rest of the states lies in shells that aren't named, such as most elements' outer s, or in no orbital, as between the atoms. Most metals' empty p shells aren't projected on, so their neighbours' counts and shares take in part of that weight."], "structure": {"cell": {"a": 7.42, "b": 11.278, "c": 6.597}, "sites": [["Nb", "4b", 0.25, 0.0011, 0], ["Nb", "4b", 0.25, 0.23, 0.3498], ["Nb", "4b", 0.25, 0.6922, 0.8832], ["Ru", "4a", 0, 0, 0.3372], ["Ru", "8c", 0.0449, 0.6228, 0.2078], ["Ge", "4b", 0.25, 0.0421, 0.5876], ["Ge", "8c", 0.0051, 0.6669, 0.5822]], "relaxed_in": "r²SCAN", "starting_structure": "a calculated one from the Alexandria database"}, "values": {"filled_shells": {"Nb 4d": {"electrons_per_atom": 4.2, "centre_eV": -3.01, "lower_mark_eV": -6.6, "upper_mark_eV": -0.6}, "Ru 4d": {"electrons_per_atom": 7.3, "centre_eV": -2.99, "lower_mark_eV": -5.3, "upper_mark_eV": -0.9}, "Ge 4s": {"electrons_per_atom": 1.2, "centre_eV": -10.13, "lower_mark_eV": -11.0, "upper_mark_eV": -6.5}, "Ge 4p": {"electrons_per_atom": 2.8, "centre_eV": -4.25, "lower_mark_eV": -6.1, "upper_mark_eV": -1.7}}, "states_at_the_fermi_level_per_eV_per_atom": 0.6, "mean_states_per_eV_per_atom_in_ranges_from_the_fermi_level": {"−1.5 to 0 eV": 0.53, "−0.3 to 0 eV": 0.63, "0 to 0.3 eV": 0.81, "0 to 1.5 eV": 0.83}, "shares_at_the_fermi_level_percent": {"Nb 4d": 51, "Ru 4d": 39, "Ge 4p": 6, "Ge 4s": 1, "the rest": 3}, "states_at_the_fermi_level_per_eV_per_atom_of_its_element": {"Nb 4d": 0.92, "Ru 4d": 0.7, "Ge 4s": 0.013, "Ge 4p": 0.11}}, "ground_state": {"method": "r²SCAN", "program": "our DFT code", "energy_above_hull_meV_per_atom": 0, "magnetic_order": "none"}, "notes_on_the_results": {"notes": ["Within 1.5 eV of the Fermi level the density of states, per eV and atom and averaged over about 0.1 eV, is highest (0.95) at +1.05 eV. Within 1.5 eV of the Fermi level it is lowest (0.31) at −0.60 eV."]}, "run_times": {"this_property": ["Our DFT code, r²SCAN single point with density of states (18 atoms, 7×7×7 k-mesh, 12×12×12 k-mesh for the density of states): 4.5 min on 16 vCPUs (Intel Xeon)."]}}